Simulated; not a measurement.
{"material": "amorphous Hf₆₆Si₃₄ oxide", "family": "amorphous high-κ oxides", "design": {"base": "Hf", "second": "Si", "second_percent": 34, "third": null, "third_percent": 0, "fourth": null, "fourth_percent": 0, "nitrogen": 0}, "nominal_atomic_percent": {"Hf": 22.0, "O": 66.67, "Si": 11.33}, "method": "One cell of this glass, which learned potentials quenched from the melt and DFT then relaxed. One cell's values scatter about the glass's. Springs kept the hot anions from pairing. So fast a quench leaves more disorder than a real glass has, and the composition may really crystallise or unmix. VASP then calculated the cells in r²SCAN+rVV10 at one k-point, without spin. A cell counts as relaxed if no force is over 0.15 eV/Å. A learned potential proposes how the ions follow a strain or a field, and directions in which it slides are pinned. That can leave one cell's modulus a fifth too high. The moduli are Voigt's averages, an upper bound. Neighbours are counted within 1.32 times the cation's usual distance to its three nearest anions, and their means are over the cations. The mean bond length averages each kind of bond's median. The formation energy is from the elements' crystals and molecules, whose runs had their own cutoff and k-meshes, with no correction. The electrons' responses are plain r²SCAN's. The spectrum is of independent electrons on a finer mesh, with the empty bands raised by HSE06's shift. Tauc's line is fitted where α is 30,000 to 200,000 per cm, and no gap is given where it ends well below the cells' lowest transitions. The index is at 633 nm, from ε∞ in a finite field, with that spectrum's dispersion.", "check_against_measurements": {"summary": "Against measurements on dense films and bulk glasses of oxides and oxynitrides, this method's mean error, and its root-mean-square error in a change, were: density 1% low and 5% (45 cases); Young's modulus 18% low and 21% (29 cases); index 1% high and 3% (34 cases); dielectric constant κ 3% low and 37% (76 cases); Tauc gap 13% low and 23% (31 cases, and 1 with no value). Over amorphous materials of all sorts, they were 1% high and 2% for 50 bond lengths, and 1% high and 13% for 53 coordination numbers. No formation energy or thermal conductivity was compared.", "properties": {"density": {"bar": "met", "least_change_taken_as_resolved": "12%"}, "Young's modulus": {"bar": "missed, with an error in a change of 21% (23% among films), against a bar of 11% and 64% for predicting no change", "least_change_taken_as_resolved": "26%"}, "refractive index": {"bar": "missed, with an error in a change of 4.1% among films, against a bar of 3.5% and 19% for predicting no change", "least_change_taken_as_resolved": "7%"}, "dielectric constant κ": {"bar": "missed, with an error in a change of 37% (45% among films), against a bar of 15% and 90% for predicting no change", "least_change_taken_as_resolved": "57%"}, "Tauc gap": {"bar": "missed, with an error in a change of 23%, against a bar of 9% and 39% for predicting no change", "least_change_taken_as_resolved": "26%"}, "mean bond length": {"bar": "missed, with an error in a change of 2.7% among films, against a bar of 2% and 22% for predicting no change", "least_change_taken_as_resolved": "4%"}, "mean coordination number": {"bar": "missed, with an error in a change of 13% (15% among films), against a bar of 10% and 69% for predicting no change", "least_change_taken_as_resolved": "17%"}}}, "atoms_in_the_cell": {"Hf": 22, "O": 66, "Si": 11}, "density_g_per_cm3": 6.88, "youngs_modulus_gpa": 100.815, "mean_coordination": 5.273, "mean_bond_length_angstrom": 1.973, "formation_energy_ev_per_atom": -3.44, "static_dielectric_constant": 11.424, "refractive_index": 1.884, "tauc_gap_ev": 5.805, "bulk_modulus_gpa": 79.881, "shear_modulus_gpa": 39.086, "electronic_dielectric_constant": 3.465, "hse06_gap_between_levels_at_gamma_ev": 5.674, "failures": [], "structure_from_the_learned_potential": {"cubic_cell_side_angstrom": 10.884, "positions_angstrom": {"Hf": [[10.151, 9.594, 7.111], [1.633, 7.506, 0.573], [9.256, 2.128, 0.38], [10.27, 4.896, 5.966], [6.761, 1.611, 2.397], [2.569, 6.836, 6.124], [1.585, 2.921, 9.56], [1.394, 3.817, 2.348], [4.273, 9.599, 2.467], [9.108, 9.472, 10.292], [5.872, 8.214, 5.283], [9.458, 1.737, 8.019], [7.356, 8.926, 2.223], [5.092, 5.244, 6.835], [8.91, 4.054, 2.874], [7.549, 6.821, 8.565], [3.373, 1.484, 1.062], [4.986, 4.308, 3.126], [5.756, 9.69, 10.331], [7.356, 3.324, 5.869], [6.371, 2.702, 9.248], [10.765, 6.304, 8.8]], "O": [[1.699, 6.914, 4.393], [6.461, 6.879, 6.896], [10.383, 3.543, 1.329], [3.046, 4.327, 3.283], [4.87, 2.518, 2.161], [7.525, 10.21, 0.405], [4.49, 6.622, 5.389], [1.444, 5.986, 1.944], [2.027, 2.547, 7.651], [9.867, 8.231, 8.63], [0.453, 10.143, 2.848], [4.264, 8.676, 9.442], [9.222, 5.931, 7.426], [7.342, 8.702, 9.232], [6.96, 3.575, 3.115], [10.492, 8.944, 5.261], [8.553, 5.51, 1.646], [0.905, 10.517, 7.524], [10.759, 1.984, 9.623], [9.374, 3.232, 6.711], [6.854, 9.901, 6.055], [10.76, 5.076, 3.679], [8.568, 7.896, 0.754], [6.123, 6.308, 9.859], [7.194, 1.511, 4.824], [3.37, 0.537, 3.025], [2.283, 3.26, 0.651], [7.369, 1.578, 7.282], [1.83, 7.484, 9.405], [6.874, 7.711, 3.731], [2.709, 8.641, 1.698], [0.761, 6.241, 6.903], [8.769, 2.033, 2.42], [5.318, 5.462, 1.563], [8.808, 5.823, 9.869], [10.529, 7.668, 2.96], [9.197, 0.311, 6.239], [5.205, 3.979, 10.243], [5.651, 4.207, 5.193], [6.725, 4.222, 7.661], [0.893, 3.673, 5.638], [4.777, 2.568, 7.876], [9.262, 10.727, 8.733], [2.573, 8.727, 6.641], [9.926, 0.236, 0.655], [1.977, 0.026, 5.206], [1.644, 0.542, 0.852], [3.658, 6.322, 10.615], [5.561, 0.645, 9.218], [3.537, 0.141, 7.451], [0.887, 4.681, 9.22], [5.574, 8.557, 1.193], [3.136, 2.278, 5.21], [4.405, 9.08, 4.343], [10.72, 6.595, 0.102], [3.147, 4.658, 6.414], [0.298, 9.111, 0.347], [3.801, 6.489, 7.942], [6.271, 10.572, 2.82], [3.23, 1.574, 9.796], [1.37, 2.058, 3.285], [8.57, 4.607, 4.826], [8.866, 9.687, 3.269], [7.139, 2.084, 0.443], [4.587, 10.872, 0.717], [8.428, 2.729, 9.388]], "Si": [[2.301, 10.309, 6.684], [5.127, 5.495, 10.851], [9.145, 6.401, 0.471], [3.472, 7.304, 9.269], [0.45, 10.478, 1.255], [4.156, 1.206, 8.484], [2.329, 3.274, 6.233], [7.556, 0.445, 6.026], [10.31, 9.159, 3.667], [0.673, 6.477, 3.29], [2.432, 1.207, 4.192]]}}, "structure_relaxed_by_dft": {"cubic_cell_side_angstrom": 10.85, "positions_angstrom": {"Hf": [[10.099, 9.548, 7.095], [1.634, 7.48, 0.561], [9.225, 2.133, 0.368], [10.232, 4.893, 5.931], [6.727, 1.595, 2.39], [2.572, 6.798, 6.092], [1.593, 2.898, 9.543], [1.382, 3.82, 2.342], [4.259, 9.563, 2.469], [9.092, 9.454, 10.27], [5.856, 8.149, 5.272], [9.466, 1.727, 7.985], [7.333, 8.884, 2.216], [5.07, 5.186, 6.849], [8.867, 4.037, 2.872], [7.537, 6.803, 8.534], [3.384, 1.495, 1.062], [4.965, 4.311, 3.159], [5.748, 9.669, 10.293], [7.345, 3.299, 5.87], [6.367, 2.702, 9.237], [10.741, 6.283, 8.773]], "O": [[1.689, 6.921, 4.371], [6.422, 6.847, 6.885], [10.345, 3.544, 1.324], [3.024, 4.324, 3.298], [4.843, 2.514, 2.2], [7.506, 10.193, 0.424], [4.482, 6.551, 5.355], [1.453, 5.969, 1.936], [1.99, 2.514, 7.619], [9.82, 8.196, 8.623], [0.458, 10.131, 2.842], [4.241, 8.673, 9.402], [9.188, 5.933, 7.387], [7.318, 8.688, 9.208], [6.93, 3.573, 3.09], [10.447, 8.904, 5.244], [8.507, 5.492, 1.644], [0.89, 10.477, 7.508], [10.729, 1.97, 9.608], [9.357, 3.233, 6.693], [6.859, 9.838, 6.039], [10.716, 5.079, 3.665], [8.54, 7.872, 0.745], [6.105, 6.297, 9.84], [7.175, 1.498, 4.796], [3.357, 0.521, 3.012], [2.291, 3.263, 0.654], [7.358, 1.567, 7.256], [1.805, 7.477, 9.352], [6.874, 7.652, 3.724], [2.68, 8.632, 1.692], [0.769, 6.212, 6.887], [8.732, 2.019, 2.406], [5.282, 5.462, 1.58], [8.784, 5.787, 9.833], [10.49, 7.661, 2.923], [9.188, 0.32, 6.209], [5.157, 3.973, 10.22], [5.632, 4.159, 5.202], [6.736, 4.215, 7.661], [0.883, 3.66, 5.586], [4.774, 2.593, 7.831], [9.231, 10.689, 8.696], [2.574, 8.687, 6.639], [9.898, 0.248, 0.656], [1.952, 0.014, 5.186], [1.655, 0.549, 0.827], [3.627, 6.322, 10.58], [5.558, 0.652, 9.167], [3.531, 0.151, 7.41], [0.899, 4.66, 9.196], [5.557, 8.526, 1.184], [3.13, 2.258, 5.188], [4.387, 9.028, 4.342], [10.691, 6.565, 0.109], [3.128, 4.633, 6.407], [0.295, 9.083, 0.34], [3.79, 6.462, 7.917], [6.243, 10.521, 2.826], [3.25, 1.584, 9.759], [1.362, 2.047, 3.255], [8.524, 4.601, 4.818], [8.829, 9.68, 3.259], [7.099, 2.091, 0.429], [4.601, 0.004, 0.72], [8.412, 2.717, 9.344]], "Si": [[2.288, 10.268, 6.665], [5.097, 5.491, 10.831], [9.114, 6.373, 0.47], [3.448, 7.301, 9.224], [0.462, 10.453, 1.244], [4.155, 1.22, 8.433], [2.309, 3.251, 6.205], [7.542, 0.432, 5.999], [10.275, 9.148, 3.651], [0.667, 6.474, 3.269], [2.413, 1.191, 4.169]]}}, "run_times": ["melt and quench on the learned potential PET-MAD-S 1.6 (with VASP's single points, to correct its pressure), 6 runs (99 to 102 atoms): 6,690 to 8,865 s each on 4 vCPUs (AMD EPYC).", "r²SCAN+rVV10 relaxation in VASP, 6 runs (99 to 102 atoms): 327 to 824 s each on 16 vCPUs (AMD EPYC, Intel Xeon).", "r²SCAN response to a field in VASP, 4 runs (99 to 102 atoms): 761 to 1,850 s each on 16 vCPUs (AMD EPYC, Intel Xeon).", "r²SCAN+rVV10 force constants in VASP, 4 runs (99 to 102 atoms): 438 to 1,171 s each on 16 vCPUs (AMD EPYC, Intel Xeon).", "r²SCAN+rVV10 elastic constants in VASP, 5 runs (99 to 102 atoms): 766 to 1,408 s each on 16 vCPUs (AMD EPYC, Intel Xeon).", "HSE06 levels in VASP, 4 runs (99 to 102 atoms): 138 to 237 s each on 16 vCPUs (AMD EPYC, Intel Xeon).", "r²SCAN optical spectrum in VASP, 4 runs (99 to 102 atoms): 453 to 744 s each on 16 vCPUs (AMD EPYC, Intel Xeon).", "r²SCAN+rVV10 elastic constants in VASP, with no result: 1,277 s on 16 vCPUs (AMD EPYC)."]}